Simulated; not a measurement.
{"formula": "K3Fe5F15", "space_group": "Pbam", "property": "Bader charges", "method": {"name": "r²SCAN+U (U = 2.5 eV on Fe), with Bader's analysis of the density", "program": "our DFT code", "known_error": "In our tests on over 100 crystals, our DFT code's and VASP's mean charges of an element differed by 0.01 e in the median, and by about 0.3 e at most, in perchlorates, where our DFT code's match a calculation with all the electrons."}, "notes": ["Sites are numbered by element in the order of the structure's list, and are given only where an element's atoms differ by 0.05 e or more.", "A Bader charge is not an oxidation state: in a salt it's usually smaller, and in an alloy it also counts how the atoms share the space.", "Our own script averages the atoms' charges, and gives any maximum of the density on a bond between two like atoms of a non-metal or metalloid to those atoms.", "Electrons between the atoms, as in an electride, count as an atom's unless the density has a maximum there.", "The remaining notes are on the crystal's structure and ground state.", "r²SCAN+U can choose the wrong magnetic order, or give one to a crystal that really has none.", "With a U, an order of the d orbitals can distort a crystal far more than it really does."], "caution": "The crystal's structure or ground state is in some doubt; see the notes after the results.", "structure": {"cell": {"a": 12.637, "b": 12.838, "c": 7.958}, "sites": [["K", "4e", 0, 0, 0.2463], ["K", "8i", 0.1533, 0.3164, 0.2495], ["Fe", "2c", 0, 0.5, 0], ["Fe", "2d", 0, 0.5, 0.5], ["Fe", "4g", 0.0812, 0.7902, 0], ["Fe", "4g", 0.2147, 0.078, 0], ["Fe", "4h", 0.0794, 0.7906, 0.5], ["Fe", "4h", 0.2166, 0.0755, 0.5], ["F", "4f", 0, 0.5, 0.2422], ["F", "4g", 0.0058, 0.6512, 0], ["F", "4g", 0.0646, 0.1541, 0], ["F", "4g", 0.1331, 0.9362, 0], ["F", "4g", 0.1519, 0.4826, 0], ["F", "4g", 0.2234, 0.7316, 0], ["F", "4h", 0.0067, 0.6593, 0.5], ["F", "4h", 0.0634, 0.1492, 0.5], ["F", "4h", 0.1326, 0.9317, 0.5], ["F", "4h", 0.1537, 0.4781, 0.5], ["F", "4h", 0.22, 0.7307, 0.5], ["F", "8i", 0.078, 0.7942, 0.2559], ["F", "8i", 0.2054, 0.0836, 0.2513]], "relaxed_in": "r²SCAN+U (U = 2.5 eV on Fe)", "starting_structure": "a calculated one from the Materials Project"}, "values": {"mean_charges_e": {"K": 0.91, "Fe": 1.83, "F": -0.79}, "charges_of_unlike_sites_e": {"Fe1": 2.13, "Fe2": 1.76, "Fe3": 1.86, "Fe4": 1.62, "Fe5": 2.13, "Fe6": 1.62}, "mean_basin_volumes_Å3": {"K": 19.0, "Fe": 8.6, "F": 14.7}}, "ground_state": {"method": "r²SCAN+U", "program": "our DFT code", "energy_above_hull_meV_per_atom": 5, "magnetic_order": "ferrimagnetic"}, "notes_on_the_results": {"notes": ["The remaining notes are on the crystal's structure and ground state.", "The crystal's relaxation began in space group Pba2 with 46 atoms in the primitive cell, and didn't keep that symmetry.", "The ground state's Fermi level lies about 0.3 eV above a gap of about 1.8 eV, with 12 electrons between them for every 92 atoms, and less than 0.1 eV below a gap of about 0.6 eV, with 2 holes between them for every 92 atoms.", "The crystal comes out as a metal with its U, which suits insulators: a U favours moments, and an order of charges or orbitals that would open a gap can be missed."]}, "run_times": {"this_property": ["Our DFT code, r²SCAN+U single point with Bader charges (92 atoms, 72 k-points, spin-polarised): 9.0 min on 32 vCPUs (AMD EPYC)."]}}